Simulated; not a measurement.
{"material": "amorphous SiO₂/largely crystalline HfO₂ with an oxide layer of Gd", "family": "dipole layers between amorphous silica and largely crystalline hafnia", "design": {"dopant": "Gd", "codopant": null, "share": 50}, "added_cations_1e14_per_cm2": {"Gd": 7.26}, "method": "Learned potentials made this structure. NEP89 quenched the two films, and PET-MAD relaxed them, and then, with every mass set to 25 u, melted the middle of the stack at 5000 K, held it at 3200 K for 4.5 ps, cooled it to 1400 K in 9 ps and then to 100 K, and relaxed it. r²SCAN in VASP at 420 eV (PAW, Γ point, dipole correction) then relaxed it for up to 12 steps, towards 0.12 eV/Å. Atoms tagged 0 stayed where the potentials put them, and those tagged 2 moved as one body. A threshold shift is the vacuum step of a blank, which is the same stack with a layer of HfO₂, less this stack's. The learned potential is poor for open 4f shells, so it melted Y in place of Gd, and only the DFT relaxation tells the two apart. There Gd is trivalent, with its 4f electrons held in the core, so their levels are left out of the gap. Our DFT code has no PAW file of Eu, Gd or Yb with 4f in the core, so VASP calculated these cells. The undoped ones are our DFT code's.", "check_against_measurements": "This method missed its check: for six elements, differences between mean shifts were 0.32 V off, where 0.25 was allowed and predicting no change gives 0.44. That supports a large change's direction, and not its size. The other quantities are unchecked. Measured with Gd alone, in other stacks: about −0.35 V from a cap of unknown dose, though +0.11 V without the gate's silicon overlayer (Caraveo-Frescas et al., Applied Physics Letters, 2012).", "limits": "There is no silicon channel, gate metal or fixed charge, and the layer was put at the interface by hand. The potentials have no explicit long-range electrostatics. PET-MAD's energies favour large dipoles more than r²SCAN's do, so it probably exaggerates differences between layers. The slab's free faces can set its gap. The melt's height is fixed by an assumed volume for each oxide, which the added thickness mostly repeats.", "note": "This is one small glass. Its step scatters from glass to glass by 0.6 to 1.2 V, depending on the layer, so only the mean of many is a prediction. A state's shares are of its weight inside VASP's PAW spheres, and another division would give other shares.", "zero_of_the_shifts": "The blank only adds HfO₂ to HfO₂, which should shift nothing, yet its vacuum step lies 0.26 ± 0.05 V from that of the stack with no layer, for an unknown cause. So the zero of these shifts is unsure by about that much, and those from the blank were mostly more negative than the measured ones.", "threshold_shift_of_all_cells_V": {"mean": -0.396, "standard_error": 0.07, "cells": 127, "mean_from_the_stack_with_no_layer": -0.132}, "r2SCAN": {"vacuum_step_hafnia_less_silica_eV": -0.662, "slab_gap_eV": 4.332, "highest_filled_state_shares": {"O": 0.95, "Si": 0.0, "Hf": 0.04, "Gd": 0.01}, "lowest_empty_state_shares": {"O": 0.17, "Si": 0.01, "Hf": 0.77, "Gd": 0.06}, "threshold_shift_V": -1.028, "largest_force_left_eV_per_angstrom": 0.301, "dopants": {"Gd": {"effective_coordination_number": 5.04, "oxygen_bond_angstrom": 2.268, "share_of_its_oxygens_on_Si": 0.48, "share_of_its_oxygens_on_Hf": 0.55}}, "Si_O_Si_bridges": 43, "oxygens_on_one_Si": 10, "O_O_bonds": 0}, "structure_from_the_learned_potentials": {"cell_angstrom": [10.5, 10.5, 29.0], "elements": "O O O O O O O O O Si O O Si Si O Si Si Si O O O O O O O Si O O O O O Si O O O O O O O O O O Si Si Si O Si O O O Si O O O Si Si O O Si Si Si O Si O Si Si O O Si O Si Si O Hf O O O O O O O Hf Hf O O O Hf Hf O Hf O O O Hf Hf O Hf O O O Hf O O O O O O Hf O O O O Hf O O Hf O Hf Hf O O O O Hf O Hf O O O O O Hf O Hf Hf O Hf Hf O Hf O Hf O O Gd O O O O Gd O Gd O O Gd Gd O Gd O Gd Gd O O O", "tags": "10010001001010111010110111011000110111100011001000000010111011111011000022212112122111212112221111111212121121222111112212211211122222122122212211111111111111111111", "positions_angstrom": [[0.746, 0.568, 10.18], [7.977, 2.748, 6.761], [0.426, 9.484, 7.343], [3.664, 10.218, 14.324], [2.584, 2.646, 5.633], [4.185, 0.449, 6.094], [9.515, 9.741, 5.156], [1.725, 5.586, 9.822], [2.039, 4.202, 7.66], [7.746, 1.691, 7.956], [10.418, 1.935, 12.505], [6.371, 1.012, 7.499], [0.411, 0.625, 11.804], [0.568, 9.525, 5.717], [9.523, 4.332, 14.52], [5.495, 5.783, 9.367], [1.416, 4.225, 10.652], [9.56, 9.828, 8.131], [6.194, 10.227, 10.125], [1.297, 8.131, 5.219], [8.68, 6.003, 10.008], [4.494, 8.382, 10.805], [8.597, 4.931, 5.519], [1.311, 8.252, 11.169], [7.551, 1.974, 9.545], [1.783, 1.54, 9.332], [0.085, 3.268, 6.131], [8.186, 4.995, 12.334], [4.001, 1.814, 12.763], [8.351, 9.051, 7.375], [9.152, 0.88, 7.961], [5.559, 10.349, 6.752], [3.14, 1.417, 10.204], [0.157, 4.788, 11.529], [2.138, 6.81, 7.395], [9.903, 9.819, 12.076], [9.636, 9.021, 9.585], [7.133, 1.11, 12.127], [1.077, 2.981, 9.661], [9.245, 4.48, 8.103], [2.243, 1.184, 7.786], [7.773, 6.522, 7.47], [9.313, 5.727, 11.454], [5.196, 7.21, 11.831], [9.147, 3.828, 6.595], [1.614, 5.299, 5.336], [3.838, 2.431, 11.253], [8.038, 7.598, 5.134], [1.598, 0.23, 5.384], [6.657, 4.666, 8.73], [1.607, 3.85, 6.141], [4.051, 5.562, 8.653], [10.165, 6.702, 6.499], [6.602, 9.758, 5.613], [6.56, 1.274, 10.643], [1.216, 6.734, 6.06], [1.85, 0.223, 12.61], [4.198, 7.086, 13.13], [5.5, 8.864, 9.522], [2.69, 1.112, 6.216], [8.143, 4.883, 13.957], [2.826, 3.735, 11.387], [10.267, 8.556, 11.02], [6.087, 7.334, 9.21], [2.917, 0.978, 13.66], [8.066, 5.465, 8.651], [5.358, 2.437, 10.723], [9.511, 7.327, 11.9], [8.619, 6.443, 6.098], [5.19, 9.317, 7.984], [2.451, 5.576, 8.408], [8.099, 9.102, 5.764], [5.55, 3.969, 22.049], [4.081, 7.469, 23.436], [2.785, 2.222, 23.811], [7.725, 4.589, 17.414], [5.227, 9.219, 23.862], [9.079, 9.534, 19.483], [8.604, 1.362, 15.202], [8.08, 3.97, 21.859], [1.183, 1.554, 19.74], [6.667, 5.719, 22.34], [1.416, 2.222, 22.336], [0.681, 2.794, 16.747], [1.745, 7.144, 17.998], [9.752, 3.682, 19.028], [1.418, 9.221, 22.334], [8.322, 10.388, 16.534], [10.479, 2.219, 23.863], [2.926, 0.516, 19.649], [7.132, 5.751, 20.209], [2.786, 9.224, 23.809], [2.784, 5.725, 23.81], [4.081, 0.469, 23.439], [7.714, 4.014, 19.425], [4.042, 9.2, 19.412], [0.576, 5.286, 18.511], [3.176, 0.772, 17.618], [3.853, 2.256, 19.988], [1.851, 5.699, 20.231], [5.483, 8.021, 18.647], [2.831, 7.471, 21.852], [1.641, 9.284, 20.232], [5.226, 5.718, 23.862], [10.386, 10.455, 17.011], [8.035, 5.722, 23.816], [6.647, 9.011, 20.221], [3.755, 4.2, 19.728], [0.3, 3.972, 22.05], [6.05, 6.135, 16.145], [0.302, 7.471, 22.049], [10.479, 9.221, 23.862], [9.332, 7.47, 23.442], [8.038, 6.448, 14.464], [7.002, 2.243, 20.195], [5.838, 4.144, 16.495], [4.582, 8.292, 16.872], [8.111, 6.443, 16.545], [4.08, 3.968, 23.44], [8.081, 0.471, 21.857], [7.459, 7.522, 18.108], [8.037, 2.222, 23.817], [8.082, 7.47, 21.858], [10.448, 1.737, 18.218], [9.877, 6.396, 19.603], [6.668, 2.221, 22.342], [4.374, 6.507, 19.347], [6.586, 10.174, 17.827], [2.386, 4.121, 18.333], [2.83, 0.471, 21.853], [5.553, 0.471, 22.05], [9.333, 0.469, 23.44], [0.302, 0.471, 22.046], [1.416, 5.722, 22.336], [2.629, 7.597, 19.733], [5.227, 2.22, 23.866], [6.669, 9.22, 22.339], [7.539, 0.308, 19.612], [5.555, 7.47, 22.049], [9.331, 3.97, 23.443], [8.036, 9.223, 23.815], [8.475, 7.663, 19.869], [2.828, 3.971, 21.855], [10.478, 5.721, 23.864], [6.687, 1.702, 14.122], [5.401, 3.982, 18.489], [6.912, 3.947, 14.507], [10.094, 6.19, 16.905], [2.152, 1.968, 14.646], [2.906, 2.758, 16.627], [3.924, 4.614, 15.94], [3.993, 6.718, 15.454], [1.962, 7.811, 14.881], [6.587, 7.813, 12.318], [4.834, 10.406, 16.362], [10.406, 2.462, 14.65], [8.464, 1.372, 18.123], [2.546, 8.527, 12.911], [6.779, 10.054, 14.979], [0.586, 8.242, 16.52], [7.985, 8.559, 13.635], [5.274, 5.78, 10.999], [5.266, 2.142, 15.906], [8.887, 8.506, 15.825]]}, "structure_after_r2SCAN": {"cell_angstrom": [10.5, 10.5, 29.0], "elements": "O O O O O O O O O Si O O Si Si O Si Si Si O O O O O O O Si O O O O O Si O O O O O O O O O O Si Si Si O Si O O O Si O O O Si Si O O Si Si Si O Si O Si Si O O Si O Si Si O Hf O O O O O O O Hf Hf O O O Hf Hf O Hf O O O Hf Hf O Hf O O O Hf O O O O O O Hf O O O O Hf O O Hf O Hf Hf O O O O Hf O Hf O O O O O Hf O Hf Hf O Hf Hf O Hf O Hf O O Gd O O O O Gd O Gd O O Gd Gd O Gd O Gd Gd O O O", "tags": "10010001001010111010110111011000110111100011001000000010111011111011000022212112122111212112221111111212121121222111112212211211122222122122212211111111111111111111", "positions_angstrom": [[0.757, 0.578, 10.132], [7.977, 2.748, 6.761], [0.426, 9.484, 7.343], [3.729, 10.293, 14.197], [2.584, 2.646, 5.633], [4.185, 0.449, 6.094], [9.515, 9.741, 5.156], [1.699, 5.608, 9.802], [2.039, 4.202, 7.66], [7.746, 1.691, 7.956], [10.412, 1.999, 12.414], [6.371, 1.012, 7.499], [0.421, 0.678, 11.752], [0.568, 9.525, 5.717], [9.521, 4.504, 14.394], [5.497, 5.775, 9.354], [1.407, 4.246, 10.639], [9.56, 9.828, 8.131], [6.186, 10.23, 10.076], [1.297, 8.131, 5.219], [8.728, 6.065, 9.952], [4.496, 8.366, 10.777], [8.597, 4.931, 5.519], [1.354, 8.307, 11.039], [7.568, 1.984, 9.537], [1.786, 1.564, 9.317], [0.085, 3.268, 6.131], [8.155, 5.059, 12.221], [4.019, 1.911, 12.732], [8.351, 9.051, 7.375], [9.152, 0.88, 7.961], [5.559, 10.349, 6.752], [3.155, 1.474, 10.176], [0.16, 4.817, 11.519], [2.138, 6.81, 7.395], [9.95, 9.848, 12.042], [9.606, 9.047, 9.58], [7.177, 0.994, 12.071], [1.068, 2.999, 9.653], [9.245, 4.48, 8.103], [2.243, 1.184, 7.786], [7.773, 6.522, 7.47], [9.334, 5.778, 11.405], [5.259, 7.197, 11.797], [9.147, 3.828, 6.595], [1.614, 5.299, 5.336], [3.866, 2.492, 11.211], [8.038, 7.598, 5.134], [1.598, 0.23, 5.384], [6.657, 4.666, 8.73], [1.607, 3.85, 6.141], [4.051, 5.562, 8.653], [10.165, 6.702, 6.499], [6.602, 9.758, 5.613], [6.582, 1.25, 10.614], [1.216, 6.734, 6.06], [1.872, 0.316, 12.536], [4.28, 7.105, 13.095], [5.511, 8.85, 9.509], [2.69, 1.112, 6.216], [8.119, 5.018, 13.845], [2.846, 3.788, 11.338], [10.305, 8.583, 10.976], [6.082, 7.322, 9.182], [2.926, 1.051, 13.604], [8.066, 5.465, 8.651], [5.401, 2.438, 10.712], [9.573, 7.36, 11.852], [8.619, 6.443, 6.098], [5.19, 9.317, 7.984], [2.451, 5.576, 8.408], [8.099, 9.102, 5.764], [5.555, 4.139, 21.778], [4.086, 7.639, 23.166], [2.79, 2.392, 23.541], [7.78, 4.752, 17.219], [5.232, 9.389, 23.591], [9.108, 9.716, 19.196], [8.518, 1.557, 15.04], [8.085, 4.14, 21.588], [1.207, 1.73, 19.524], [6.672, 5.889, 22.069], [1.421, 2.392, 22.066], [0.687, 3.125, 16.647], [1.872, 7.234, 17.678], [9.748, 3.862, 18.85], [1.423, 9.391, 22.064], [8.334, 10.576, 16.369], [10.484, 2.389, 23.592], [2.922, 0.616, 19.423], [7.129, 5.966, 19.954], [2.791, 9.394, 23.538], [2.789, 5.895, 23.54], [4.085, 0.639, 23.168], [7.682, 4.196, 19.218], [4.077, 9.306, 19.246], [0.589, 5.401, 18.234], [3.085, 0.75, 17.406], [3.851, 2.391, 19.622], [1.784, 5.89, 19.99], [5.518, 8.075, 18.574], [2.836, 7.641, 21.581], [1.634, 9.421, 19.949], [5.23, 5.888, 23.591], [10.402, 10.778, 16.717], [8.04, 5.892, 23.545], [6.701, 9.18, 19.99], [3.802, 4.358, 19.548], [0.305, 4.142, 21.779], [6.076, 6.252, 16.001], [0.306, 7.641, 21.778], [10.484, 9.391, 23.591], [9.336, 7.64, 23.171], [8.018, 6.601, 14.304], [7.012, 2.409, 19.972], [5.884, 4.281, 16.358], [4.66, 8.347, 16.806], [8.135, 6.608, 16.369], [4.084, 4.138, 23.169], [8.086, 0.641, 21.587], [7.478, 7.695, 17.907], [8.042, 2.392, 23.546], [8.087, 7.64, 21.587], [10.44, 1.982, 18.049], [9.918, 6.611, 19.27], [6.673, 2.391, 22.071], [4.354, 6.586, 19.211], [6.642, 10.362, 17.65], [2.443, 4.339, 18.164], [2.835, 0.641, 21.582], [5.558, 0.641, 21.779], [9.338, 0.639, 23.17], [0.307, 0.641, 21.775], [1.421, 5.892, 22.065], [2.612, 7.721, 19.475], [5.232, 2.39, 23.596], [6.674, 9.39, 22.068], [7.568, 0.495, 19.395], [5.56, 7.64, 21.778], [9.336, 4.14, 23.173], [8.041, 9.393, 23.544], [8.531, 7.85, 19.627], [2.833, 4.141, 21.584], [10.483, 5.891, 23.594], [6.587, 1.843, 13.981], [5.518, 4.161, 18.376], [6.886, 4.091, 14.392], [10.126, 6.354, 16.66], [2.149, 2.023, 14.59], [2.957, 2.849, 16.565], [3.969, 4.695, 15.85], [3.941, 6.806, 15.415], [1.949, 7.93, 14.666], [6.658, 7.85, 12.15], [4.862, 10.466, 16.26], [10.38, 2.59, 14.58], [8.484, 1.568, 17.938], [2.672, 8.611, 12.735], [6.785, 10.192, 14.852], [0.614, 8.437, 16.316], [7.999, 8.79, 13.475], [5.293, 5.758, 10.983], [5.263, 2.267, 15.835], [8.898, 8.69, 15.673]]}, "run_times": ["melt and quench of 2 cells with the learned potential PET-MAD, 64 runs (164 atoms): 2,354 to 4,982 s each on 4 vCPUs (AMD EPYC, Intel Xeon).", "r²SCAN relaxation in VASP, 128 runs (164 atoms): 1,077 to 14,718 s each on 16 vCPUs (AMD EPYC, Intel Xeon).", "HSE06 single point in VASP, 4 runs (164 atoms): 1,086 to 1,858 s each on 16 vCPUs (AMD EPYC)."]}